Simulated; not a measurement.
{"formula": "Cs3CeAc2O6", "space_group": "C2/m", "property": "refractive index and optical absorption", "method": {"name": "r²SCAN+U by independent particles, moved to HSE06's gap, without excitons, local fields, phonons or spin–orbit coupling", "program": "dft", "known_error": "We have no test on magnets, and in our tests on 54 other crystals with direct gaps over 1.2 eV, it missed the refractive index measured below the gap by 3% on average."}, "notes": ["Spin–orbit coupling, which is left out, splits a partly filled f shell, and may change the gap and this spectrum markedly.", "The onsets share the error of HSE06's gap. We have no test on such magnets, and in our tests on 44 magnetic insulators of 3d metals HSE06 missed the measured gap by 0.7 eV on average.", "Coordinates of k are in the reciprocal axes of the conventional cell.", "The remaining notes are on the crystal's structure and ground state.", "In our tests on UO₂, CeO₂ and CeF₃, the gap in r²SCAN+U was about 1 to 3 eV too narrow (against the measured gaps in Chen and Kaltsoyannis, J. Phys. Chem. C 126, 11426, 2022; Lukens et al., Chemical Science, 2023; and Itoh et al., Journal of Luminescence, 2009).", "r²SCAN+U can choose the wrong magnetic order, or give one to a crystal that really has none."], "caution": "Some of these results are doubtful; see the notes after them.", "structure": {"cell": {"a": 6.649, "b": 11.515, "c": 7.271, "beta": 107.69}, "sites": [["Cs", "2a", 0, 0, 0], ["Cs", "4g", 0, 0.3355, 0], ["Ce", "2d", 0, 0.5, 0.5], ["Ac", "4h", 0, 0.1668, 0.5], ["O", "4i", 0.2355, 0, 0.6737], ["O", "8j", 0.2184, 0.3391, 0.6728]], "relaxed_in": "r²SCAN+U (U = 1 eV on Ce)", "starting_structure": "a calculated one from the Alexandria database"}, "values": {"refractive_index_at_long_wavelengths": 1.89, "electronic_permittivity": 3.57, "refractive_index_at_589_nm": 1.92, "refractive_index_at_589_nm_by_polarisation": {"perpendicular to the ab plane": 1.88, "along a": 1.94, "along b": 1.94}, "birefringence_at_long_wavelengths": 0.034, "birefringence_at_589_nm": 0.064, "abbe_number": null, "onset_of_direct_absorption_at_1_per_μm_eV": 2.79, "onset_above_band_gap_eV": 1.07, "onset_of_direct_absorption_at_10_per_μm_eV": 5.78, "direct_absorption_at_589_nm_per_μm": 0.71, "efficiency_of_an_ideal_solar_cell_0.5_μm_thick_by_direct_absorption_percent": 15.4}, "ground_state": {"method": "r²SCAN+U", "program": "dft", "energy_above_hull_meV_per_atom": 6, "magnetic_order": "ferromagnetic", "kind_of_order_is_decided_in_this_method": false}, "notes_on_the_results": {"notes": ["Every transition is moved up by 1.37 eV, which makes the least direct gap 1.72 eV, as in HSE06. That is also its band gap, to within 0.02 eV.", "The transition across r²SCAN+U's least direct gap, at the zone-boundary point k = (0, 1, 0), is weak: its Kane energy 2|p|²/m is 0.02 eV, as a mean over polarisations. No transition at that point up to 3.0 eV higher has a mean Kane energy of 1 eV.", "Direct absorption that is under 1 per μm, but can still matter in a thick piece, begins at the least direct gap of 1.72 eV.", "Some polarisation reaches 1 per μm at 1.74 eV, and at 3.45 eV all of them do, a spread of 1.71 eV. The first polarisation lies nearly perpendicular to the ab plane and the last at 28° from c, 40° apart. In between, the strongest absorption falls back to 1.1 per μm, at 2.16 eV.", "Up to 9 eV, the mean ε₂, smoothed by 0.1 eV, has peaks of 3.6 at 7.8 eV and 4.8 at 8.7 eV.", "Light of 589 nm lies above the direct gap, so the index there is the real part of a complex one, which we haven't tested and which can change fast with the wavelength. The mean index rises by 0.0023 from 656 to 486 nm, for an Abbe number of 393.3, which doesn't count, since the crystal absorbs at or near those wavelengths.", "Sunlight (AM1.5G) offers 22.1 mA/cm² above the band gap of 1.71 eV, of which a film 500 nm thick on a mirror, with no reflection at its front, absorbs 12.0. With only the radiative loss of a perfect absorber with that gap, a film's efficiency would be 15.4%. That is as uncertain as the absorption near the edge.", "The shift exceeds the gap that it corrects, so the strength of the absorption near the edge is uncertain. Where that absorption is strong, the index is uncertain too, even at long wavelengths. In a magnet one shift for all transitions is crude, and those within an ion's own shell, which colour many such crystals, are missing. r²SCAN+U misplaces the f levels of Ce, so the transitions from or to them are unreliable.", "The remaining notes are on the crystal's structure and ground state.", "The magnetic order is undecided, since the lowest states are too close to rank with confidence."]}, "run_times": {"this_property": ["HSE06 single point with band energies (12 atoms, 30 k-points, bands at 4 k-points, spin-polarised): 7.2 min on 32 vCPUs (Intel Xeon).", "r²SCAN+U single point with independent-particle optics, 2 runs (12 atoms, 192 k-points, spin-polarised): 83 s (1 k-point for the optics, 52 empty bands) and 20 min (87 empty bands, k·p interpolation between the k-points) on 16 vCPUs (Intel Xeon).", "Together these used 9.4 vCPU-hours."]}}